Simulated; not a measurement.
{"formula": "CsPN2", "space_group": "C2/c", "property": "orbital make-up of the electronic states", "method": {"name": "r²SCAN, with Löwdin's projections of the states", "program": "our DFT code", "known_error": "In our tests on 61 crystals, our DFT code and VASP agreed within 0.05 eV on a centre and 1 point on a share nine times in ten, but another choice of orbitals often changes a share by 10 to 60% of itself, and typically moves a centre by 0.1 eV, or by 0.3 for an early metal's d and 0.7 for a metal's p."}, "notes": ["Our DFT code projects the states on free atoms' orbitals, made orthogonal by Löwdin's method, and our own script averages over energy, so counts and shares are approximate.", "A shell's centre is the mean energy of the middle 80% of its filled states, over all its element's atoms, and its marks are the means around their 10% and 90% points. Its count includes its share of the bonds, so a formally empty shell has one too.", "What a shell has below the lowest energy that is counted, as in the 2s bands of N, O and F, is left out, so its count can be short.", "Energies are from the valence-band top, and states are counted down to −12 eV, or −17 for Cs 5p. A shell may have gaps between its marks, so its centre is a mean and needn't be a level. Weight in a distant band can pull a mark far out, and the centre too.", "The shares of the highest filled and the lowest empty state are means over any states that are degenerate with them. Those within 0.3 eV can differ, since a flatter band nearby can outweigh that state.", "The empty d shell of Cs isn't projected on, so the other atoms' shares take in part of that weight.", "These states are calculated without spin–orbit coupling, which would split Cs 5p.", "The remaining notes are on the crystal's structure and ground state.", "The gap in r²SCAN is typically 20 to 30% too narrow, by our tests."], "caution": "Some of these results are doubtful; see the notes after them.", "structure": {"cell": {"a": 6.617, "b": 11.176, "c": 4.541, "beta": 109.17}, "sites": [["Cs", "4e", 0, 0.1555, 0.25], ["P", "4e", 0, 0.5011, 0.25], ["N", "8f", 0.1391, 0.4239, 0.0682]], "relaxed_in": "r²SCAN", "starting_structure": "a calculated one from the Open Quantum Materials Database"}, "values": {"filled_shells": {"Cs 5p": {"electrons_per_atom": 6.0, "centre_eV": -8.32, "lower_mark_eV": -8.8, "upper_mark_eV": -7.5}, "P 3p": {"electrons_per_atom": 1.3, "centre_eV": -5.86, "lower_mark_eV": -7.9, "upper_mark_eV": -3.2}, "N 2p": {"electrons_per_atom": 4.4, "centre_eV": -3.29, "lower_mark_eV": -7.5, "upper_mark_eV": -1.0}}, "shares_within_0.3_eV_of_the_valence_band_top_percent": {"N 2p": 97, "the rest": 3}, "shares_within_0.3_eV_of_the_conduction_band_bottom_percent": {"N 2p": 4, "P 3p": 4, "the rest": 92}, "shares_of_the_highest_filled_state_percent": {"N 2p": 98, "the rest": 2}, "shares_of_the_lowest_empty_state_percent": {"the rest": 100}}, "ground_state": {"method": "r²SCAN", "program": "our DFT code", "energy_above_hull_meV_per_atom": 0, "magnetic_order": "none"}, "notes_on_the_results": {"notes": ["The highest energy at which Cs 5p holds most of the states is −7.73 eV, with no empty range between that and the next filled states.", "The rest of the states lies in shells that aren't named, such as most elements' outer s, or in no orbital, as between the atoms. At the conduction-band bottom it is so large that the named shells are a poor description. Most metals' empty p shells aren't projected on, so their neighbours' counts and shares take in part of that weight."]}, "run_times": {"this_property": ["Our DFT code, r²SCAN single point with density of states (8 atoms, 150 k-points, 1,300-point k-mesh for the density of states): 10 s on 16 vCPUs (AMD EPYC)."]}}